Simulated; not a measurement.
{"formula": "Sr3Mg7In4", "space_group": "C2/m", "property": "electric field gradients and quadrupole couplings", "method": {"name": "r²SCAN", "program": "dft", "known_error": "In our tests on 74 crystals, 83 quadrupole couplings of various elements lay typically 10% from the measured ones, and within 25% four times in five, though small ones can be far off."}, "notes": ["The gradients are for atoms at rest. Vzz is the tensor's principal value of largest size. A coupling is the size of eQVzz/h, for the isotope's tabulated quadrupole moment Q (Stone, IAEA, INDC(NDS)-0833, 2021). A site's number counts its element's sites in the structure's order.", "Spin–orbit coupling is left out, which can move the gradients at and beside In. In our tests it moved some heavy elements' by next to nothing, and Bi's in Bi₂Se₃ by over half."], "caution": "Some of these results are doubtful; see the notes after them.", "values": {"sites": {"Sr1": {"Vzz_1e21_V_per_m2": 2.05, "asymmetry": 0.47, "isotope": "87Sr", "quadrupole_coupling_size_MHz": 15.1, "highest_NQR_line_MHz": 2.47}, "Sr2": {"Vzz_1e21_V_per_m2": 3.76, "asymmetry": 0.1, "isotope": "87Sr", "quadrupole_coupling_size_MHz": 27.8, "highest_NQR_line_MHz": 4.62}, "Mg1": {"Vzz_1e21_V_per_m2": -0.81, "asymmetry": 0.22, "isotope": "25Mg", "quadrupole_coupling_size_MHz": 3.9, "highest_NQR_line_MHz": 1.16}, "Mg2": {"Vzz_1e21_V_per_m2": 1.03, "asymmetry": 0.08, "isotope": "25Mg", "quadrupole_coupling_size_MHz": 4.93, "highest_NQR_line_MHz": 1.48}, "Mg3": {"Vzz_1e21_V_per_m2": 0.54, "asymmetry": 0.57, "isotope": "25Mg", "quadrupole_coupling_size_MHz": 2.62, "highest_NQR_line_MHz": 0.742}, "Mg4": {"Vzz_1e21_V_per_m2": 0.77, "asymmetry": 0.72, "isotope": "25Mg", "quadrupole_coupling_size_MHz": 3.7, "highest_NQR_line_MHz": 1.02}, "In1": {"Vzz_1e21_V_per_m2": 8.54, "asymmetry": 0.55, "Vzz_axis": "at 68° to its shortest bond (to Mg)", "isotope": "115In", "quadrupole_coupling_size_MHz": 159, "highest_NQR_line_MHz": 25.9}, "In2": {"Vzz_1e21_V_per_m2": -5.3, "asymmetry": 0.98, "isotope": "115In", "quadrupole_coupling_size_MHz": 99.0, "highest_NQR_line_MHz": 15.1}}}, "structure": {"cell": {"a": 17.992, "b": 4.879, "c": 10.969, "beta": 125.91}, "sites": [["Sr", "2a", 0, 0, 0], ["Sr", "4i", 0.3012, 0, 0.2966], ["Mg", "2c", 0, 0, 0.5], ["Mg", "4i", 0.1539, 0, 0.4208], ["Mg", "4i", 0.3259, 0, 0.9834], ["Mg", "4i", 0.4949, 0, 0.6966], ["In", "4i", 0.1193, 0, 0.8343], ["In", "4i", 0.3409, 0, 0.7248]], "relaxed_in": "r²SCAN", "starting_structure": "a calculated one from the Alexandria database"}, "ground_state": {"method": "r²SCAN", "program": "dft", "energy_above_hull_meV_per_atom": 7, "magnetic_order": "none"}, "notes_on_the_results": {"notes": ["At In2, a coarser mesh of k-points changes the gradient by 7%.", "By Löwdin's projections, In1's p orbital along the axis of Vzz holds 1.07 electrons, and the two across it 1.16 each on average; In2's p orbital along the axis of Vzz holds 1.11 electrons, and the two across it 1.07 each on average. These counts move charge from anions to cations, so they compare only between sites with like neighbours, and to about 0.03 electron. In our tests an imbalance of under 0.2 electron followed the gradient poorly.", "At Sr1, Sr2, Mg1, Mg2, Mg3 and Mg4, a coarser mesh of k-points may change the gradient by up to a quarter, or by 0.04 × 10²¹ V/m² where it is small.", "Where the asymmetry is near 1, Vzz's sign and axis say little."]}, "run_times": {"this_property": ["r²SCAN single point with electric field gradients, 2 runs (14 atoms): 19 s (240 k-points) and 24 s (540 k-points) on 16 vCPUs (AMD EPYC).", "r²SCAN single point (14 atoms, 240 k-points): 23 s on 16 vCPUs (AMD EPYC).", "Together these used 18 vCPU-minutes."]}}